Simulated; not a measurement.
{"formula": "MgPt3Ga2", "space_group": "P6/mmm", "property": "optical response and colour of a metal", "method": {"name": "r²SCAN", "program": "dft", "known_error": "In our tests on 21 metals, its reflectance near 633 nm missed the measured one by 4 percentage points in the median, but by 19 to 28 in copper, TiN and AuAl₂, and in an earlier test by 38 in VN."}, "notes": ["The spectrum is that of independent particles, without local fields or spin–orbit coupling. The free electrons' damping isn't calculated, but taken as 0.1 eV. The transitions between bands are smeared by 0.1 eV, and their lifetimes, which would smooth peaks and dips, are left out.", "The lowest plasmon is taken as the first energy at which ε₁ rises through zero with an ε₂ under 2, or under 5 if that zero is sharp. The strongest peak of energy loss can lie far higher. Over 8 eV ε₁ often grazes zero, so the plasmon can be many eV wide, and another zero could have counted. Its energy hasn't been tested against measurement."], "values": {"unscreened_plasma_energy_of_free_electrons_eV": 5.97, "least_unscreened_plasma_energy_over_polarisations_eV": 3.46, "polarisation_of_plasmon_and_onset": "along c", "lowest_plasmon_eV": 13.3, "interband_onset_eV": null, "reflectance_percent": {"450 nm": 58, "550 nm": 60, "633 nm": 61, "650 nm": 62}, "permittivity_at_633_nm": {"ε1": -4.2, "ε2": 11}, "interband_ε2": {"0.5 eV": 64, "0.75 eV": 31, "1 eV": 20, "1.25 eV": 20, "1.5 eV": 16, "2 eV": 11, "3 eV": 9.9, "5 eV": 4.5}, "plasmonic_quality_−ε1/ε2_at_633_nm": 0.39, "colour_CIELAB": {"L*": 82, "a*": 0, "b*": 2, "C*": 2}, "sunlight_absorbed_by_an_opaque_piece_percent": 35, "daylight_through_a_10_nm_film_percent": 30, "width_of_hyperbolic_range_eV": 0.0, "absorption_of_a_small_sphere_in_water_um2_per_um3": {"400 to 700 nm": 18, "700 to 1350 nm": 4.3}, "mean_interband_ε2_from_800_to_2500_nm": 27}, "structure": {"cell": {"a": 5.521, "c": 4.044}, "sites": [["Mg", "1a", 0, 0, 0], ["Pt", "3f", 0.5, 0, 0], ["Ga", "2d", "1/3", "2/3", 0.5]], "relaxed_in": "r²SCAN", "starting_structure": "a calculated one from the Alexandria database"}, "ground_state": {"method": "r²SCAN", "program": "dft", "energy_above_hull_meV_per_atom": 42, "magnetic_order": "none"}, "notes_on_the_results": {"notes": ["A reflectance is a flat surface's at normal incidence, and the colour is that of its mirror reflection in daylight. They and ε are means over polarisations. The film is free-standing, and the sunlight is AM1.5G. The sphere is far smaller than the wavelength, and a value for a range is a mean over photon energy.", "The crystal is so anisotropic that the film is calculated from the whole tensor of ε, and not from its mean. The film's value is the daylight that passes through flat grains which are much wider than the wavelength, averaged over all their orientations, for unpolarised light that falls face on. A single crystal 10 nm thick would pass 24 to 37%, depending on its orientation. A film whose grains are far smaller than its thickness would pass 30%, by Bruggeman's effective medium. We haven't tested either model of the grains against a measured film, and grains of a size between them can give a value outside both.", "The free electrons' plasma energy is 5.97 eV (3.5 across c and 9.1 along c). The plasmon is given for light polarised along c, where the crystal conducts best. That polarisation's ε₁ first rises through zero at 5.61 eV, but with an ε₂ of 3.8 that is too damped to count as a plasmon. With such a loss a zero counts only if its width is under a fifth of its energy, and this one's width is 3.59 eV. The lowest zero that is sharp, or has little loss, is the plasmon at 13.30 eV.", "Up to 8 eV, the mean ε₂ of the transitions between bands has local peaks of 15 at 2.6 eV and 6.5 at 6.4 eV. For light polarised along c, the ε₂ of the transitions between bands is already over 1 at 0.3 eV, the lowest energy that is looked at, so no onset is given. A clear window, in which it stays under 1 just above the plasmon, is looked for only where the plasmon lies under 5 eV.", "At 633 nm, by axis, ε is 3.4 + 15i across c and −20 + 3.4i along c. Depending on the polarisation, it reflects 45% across c and 93% along c, a contrast of 48 points.", "Between 0.5 and 5 eV, a small sphere of it in water absorbs with its most prominent peak at 4.92 eV, where its cross-section for each volume is 75 μm² per μm³ and ε is −1.3 + 4.0i for the polarisation that absorbs most. The sphere's plasmon needs ε₁ near −3.5 and a small ε₂.", "From 4.52 eV to 5.61 eV, ε₁ is negative for one polarisation and positive for another, and that is the widest of several such stretches. But to count as hyperbolic it has to be larger in size than ε₂ in both, and no such range is 0.05 eV wide. Within that stretch it comes nearest at 5.07 eV, where ε is 0.78 + 4.8i across c and −0.62 + 3.8i along c."]}, "run_times": {"this_property": ["r²SCAN single point with independent-particle optics (6 atoms, 704 k-points, 94 bands, k·p interpolation between the k-points): 43 s on 4 vCPUs (AMD EPYC)."]}}